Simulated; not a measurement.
{"material": "amorphous SiO₂/largely crystalline HfO₂ with an oxide layer of Sr, at 10.9×10¹⁴ cations/cm²", "family": "thinner and thicker dipole layers between amorphous silica and largely crystalline hafnia", "design": {"dopant": "Sr", "codopant": null, "share": 50, "cations": 12}, "added_cations_1e14_per_cm2": {"Sr": 10.88}, "method": "Learned potentials made this structure. NEP89 quenched the two films, and PET-MAD relaxed them, and then, with every mass set to 25 u, melted the middle of the stack at 5000 K, held it at 3200 K for 4.5 ps, cooled it to 1400 K in 9 ps and then to 100 K, and relaxed it. r²SCAN at 500 eV (PAW, Γ point, dipole correction) then relaxed it for up to 12 steps, towards 0.12 eV/Å. Atoms tagged 0 stayed where the potentials put them, and those tagged 2 moved as one body. The undoped stacks' and crystalline oxides' values were calculated beforehand in the DFT code, with the same PAW files. A threshold shift is the vacuum step of a blank, which is the same stack with a layer of HfO₂, less this stack's. The blank's layer has as many cations as this one. What HSE06 adds to the blank is taken from a blank with eight. No cell was tested for whether bonds still join the silica to the hafnia.", "check_against_measurements": "At this dose the method failed its check. With La, Al and Y, mean shifts from the blank were 0.37 V off, where predicting no shift gives 0.29, though the three came out in the measured order. From the stack with no layer, which wasn't the check's zero, they were 0.20 V off. The measured values were interpolated or scaled from other doses, and the other elements and quantities are unchecked at this one. Measured with Sr alone, in other stacks: the most negative of five caps of unknown dose (Kirsch et al., Applied Physics Letters, 2008), whose shifts were 0.25 to 0.6 V in size (Sivasubramani et al., VLSI Symposium 2007).", "limits": "There is no silicon channel, gate metal or fixed charge, and the layer was put at the interface by hand. The potentials have no explicit long-range electrostatics. PET-MAD's energies favour large dipoles more than r²SCAN's do, so it probably exaggerates differences between layers. The slab's free faces can set its gap. The melt's height is fixed by an assumed volume for each oxide, which the added thickness mostly repeats.", "note": "This is one small glass. Its step scatters from glass to glass by 0.6 to 1.2 V, depending on the layer, so only the mean of many is a prediction. A state's shares are as the DFT code divides it among the atoms, and another division would give other shares.", "zero_of_the_shifts": "The blank only adds HfO₂ to HfO₂, which should shift nothing, yet its vacuum step lies 0.41 ± 0.05 V from that of the stack with no layer, for an unknown cause. So the zero of these shifts is unsure by about that much, and those from the blank were mostly more negative than the measured ones.", "threshold_shift_of_all_cells_V": {"mean": -1.608, "standard_error": 0.092, "cells": 128, "mean_from_the_stack_with_no_layer": -1.198}, "r2SCAN": {"vacuum_step_hafnia_less_silica_eV": -0.303, "slab_gap_eV": 4.109, "highest_filled_state_shares": {"Si": 0.03, "O": 0.95, "Hf": 0.0, "Sr": 0.02}, "lowest_empty_state_shares": {"Si": 0.12, "O": 0.62, "Hf": 0.02, "Sr": 0.25}, "threshold_shift_V": -1.495, "largest_force_left_eV_per_angstrom": 0.116, "dopants": {"Sr": {"effective_coordination_number": 5.65, "oxygen_bond_angstrom": 2.564, "share_of_its_oxygens_on_Si": 0.67, "share_of_its_oxygens_on_Hf": 0.44}}, "Si_O_Si_bridges": 37, "oxygens_on_one_Si": 21, "O_O_bonds": 0}, "structure_from_the_learned_potentials": {"cell_angstrom": [10.5, 10.5, 31.0], "elements": "Si O Si O O O O Si Si Si O Si Si O O O O O Si O O O Si Si O O Si O O Si Si O Si O O O O O Si O O Si O O O O O Si Si O O O O Si Si O O O O O O Si Si O O O O Si O Si O O O Hf Hf O Hf Hf O Hf Hf O O O O O O O O O Hf Hf Hf O O O O O O O Hf Hf Hf Hf O O O O Hf O O O Hf O O Hf O O O O O Hf O O O O O Hf O O O O Hf O Hf Hf Hf Hf O O O O O Hf Sr O O Sr Sr O Sr O O O Sr Sr Sr O O Sr O Sr Sr O Sr O Sr O", "tags": "111110010000110110011101010101100001001110000101001011000001110010111011222111211211211111222111121211121212111112122212112122121112111112111221111111111111111111111111", "positions_angstrom": [[8.539, 6.415, 9.604], [9.794, 5.922, 14.989], [2.486, 2.587, 10.223], [5.242, 0.548, 11.538], [7.049, 0.295, 9.73], [4.228, 0.771, 6.196], [3.615, 0.023, 8.55], [6.419, 8.356, 14.683], [8.544, 1.323, 6.312], [1.654, 8.799, 6.816], [7.317, 7.693, 6.293], [6.32, 3.353, 6.348], [6.862, 3.204, 14.955], [6.456, 2.77, 10.414], [10.498, 6.438, 8.737], [2.917, 9.116, 16.942], [5.29, 4.815, 9.256], [3.289, 8.769, 6.647], [4.272, 9.977, 7.166], [8.908, 5.088, 10.388], [6.508, 8.781, 13.118], [7.806, 8.815, 15.429], [1.027, 1.058, 6.027], [5.427, 3.24, 9.216], [3.034, 5.487, 8.213], [4.015, 2.596, 9.744], [7.544, 6.204, 6.936], [6.054, 6.787, 14.823], [8.376, 9.32, 8.176], [6.513, 1.23, 10.952], [2.342, 1.233, 15.086], [3.107, 3.1, 7.322], [0.102, 6.146, 7.157], [7.594, 2.522, 5.763], [7.888, 10.376, 5.896], [7.796, 1.308, 11.996], [9.104, 5.886, 6.629], [1.35, 9.315, 8.358], [0.917, 2.762, 12.706], [9.549, 0.138, 10.334], [3.399, 5.595, 10.968], [2.081, 4.222, 7.857], [1.308, 1.248, 7.633], [0.946, 4.78, 6.85], [2.177, 1.953, 5.249], [5.941, 3.469, 13.644], [8.712, 1.345, 7.956], [3.562, 8.989, 15.464], [7.343, 9.203, 6.896], [6.665, 4.953, 6.355], [1.851, 5.091, 14.937], [1.139, 9.95, 5.769], [3.339, 0.934, 18.622], [4.054, 5.913, 9.504], [8.544, 0.18, 9.08], [5.803, 9.532, 7.288], [6.145, 2.661, 7.826], [0.892, 7.412, 6.508], [7.179, 6.339, 8.514], [9.647, 10.285, 13.099], [1.563, 3.604, 9.306], [9.348, 0.712, 11.869], [2.012, 0.276, 8.744], [4.918, 3.121, 5.511], [8.328, 7.641, 10.603], [10.025, 1.533, 5.667], [1.885, 1.067, 10.14], [0.581, 5.509, 14.044], [2.209, 3.048, 11.758], [3.613, 2.255, 6.022], [4.54, 7.403, 9.395], [3.235, 7.53, 14.93], [2.024, 9.637, 23.902], [9.03, 7.966, 25.032], [0.291, 5.529, 23.424], [0.308, 8.928, 21.768], [9.032, 2.651, 22.827], [8.779, 4.789, 16.402], [9.04, 4.54, 23.93], [3.378, 4.957, 19.999], [5.458, 7.822, 21.171], [7.281, 6.721, 25.16], [9.117, 6.968, 19.623], [7.184, 1.044, 22.598], [5.528, 1.574, 24.606], [5.455, 1.618, 20.741], [7.184, 8.826, 21.671], [8.976, 9.683, 20.182], [0.069, 5.376, 17.575], [3.765, 6.351, 21.507], [3.771, 0.238, 24.439], [7.272, 0.238, 24.451], [5.528, 7.974, 25.026], [3.689, 8.949, 21.484], [3.754, 3.746, 21.97], [7.022, 3.608, 19.012], [2.006, 1.431, 21.017], [3.783, 9.16, 25.742], [5.638, 6.528, 19.556], [9.031, 1.57, 24.622], [0.204, 0.322, 20.759], [1.553, 10.346, 17.941], [3.767, 0.387, 20.505], [3.791, 5.533, 23.422], [3.974, 4.396, 18.228], [2.03, 1.574, 24.604], [7.361, 6.228, 21.493], [2.019, 7.067, 23.226], [0.25, 5.513, 19.579], [3.844, 1.173, 22.646], [1.737, 9.558, 19.825], [5.527, 9.605, 19.964], [2.021, 2.565, 22.738], [5.541, 4.546, 23.919], [8.98, 1.701, 20.9], [0.27, 0.236, 24.449], [5.521, 7.066, 23.22], [3.78, 6.719, 25.163], [1.281, 1.122, 16.298], [0.276, 9.156, 25.751], [1.349, 1.826, 13.91], [7.131, 0.204, 20.634], [7.27, 9.159, 25.751], [9.238, 4.28, 19.919], [2.04, 4.544, 23.921], [0.281, 6.715, 25.169], [7.272, 3.599, 22.35], [7.296, 5.53, 23.422], [0.29, 3.612, 22.4], [2.134, 6.644, 19.521], [0.343, 6.321, 21.502], [5.53, 9.639, 23.89], [7.489, 5.452, 19.582], [0.088, 9.208, 17.159], [8.77, 2.441, 18.974], [9.025, 7.954, 21.378], [5.54, 2.55, 22.715], [2.027, 7.969, 25.031], [7.504, 0.888, 18.687], [0.142, 1.159, 18.854], [0.199, 1.127, 22.672], [9.034, 7.063, 23.224], [9.024, 9.633, 23.905], [1.996, 7.866, 21.24], [5.944, 8.662, 10.674], [7.761, 6.078, 17.621], [6.613, 4.164, 16.243], [5.203, 0.866, 13.891], [8.409, 8.632, 17.882], [0.246, 4.199, 13.044], [5.41, 2.191, 17.758], [5.187, 9.266, 15.433], [9.362, 3.002, 17.113], [2.924, 10.266, 14.574], [8.047, 3.859, 12.182], [0.996, 5.712, 10.792], [1.786, 3.38, 17.304], [1.658, 4.072, 19.752], [0.684, 6.714, 12.984], [1.302, 7.182, 16.513], [8.424, 3.613, 14.605], [9.192, 0.745, 15.533], [4.054, 5.605, 13.566], [6.831, 1.653, 15.455], [9.006, 7.983, 13.129], [10.197, 2.105, 11.87], [5.35, 6.078, 17.036], [3.564, 2.172, 15.464]]}, "structure_after_r2SCAN": {"cell_angstrom": [10.5, 10.5, 31.0], "elements": "Si O Si O O O O Si Si Si O Si Si O O O O O Si O O O Si Si O O Si O O Si Si O Si O O O O O Si O O Si O O O O O Si Si O O O O Si Si O O O O O O Si Si O O O O Si O Si O O O Hf Hf O Hf Hf O Hf Hf O O O O O O O O O Hf Hf Hf O O O O O O O Hf Hf Hf Hf O O O O Hf O O O Hf O O Hf O O O O O Hf O O O O O Hf O O O O Hf O Hf Hf Hf Hf O O O O O Hf Sr O O Sr Sr O Sr O O O Sr Sr Sr O O Sr O Sr Sr O Sr O Sr O", "tags": "111110010000110110011101010101100001001110000101001011000001110010111011222111211211211111222111121211121212111112122212112122121112111112111221111111111111111111111111", "positions_angstrom": [[8.543, 6.361, 9.604], [9.579, 5.681, 14.898], [2.483, 2.585, 10.219], [5.213, 0.488, 11.456], [7.045, 0.299, 9.693], [4.228, 0.771, 6.196], [3.615, 0.023, 8.55], [6.244, 8.113, 14.582], [8.544, 1.323, 6.312], [1.654, 8.799, 6.816], [7.317, 7.693, 6.293], [6.32, 3.353, 6.348], [6.741, 2.9, 14.833], [6.451, 2.746, 10.411], [10.498, 6.438, 8.737], [2.747, 8.902, 16.868], [5.283, 4.808, 9.266], [3.289, 8.769, 6.647], [4.272, 9.977, 7.166], [8.896, 4.994, 10.319], [6.363, 8.636, 13.048], [7.633, 8.518, 15.341], [1.027, 1.058, 6.027], [5.429, 3.234, 9.224], [3.034, 5.487, 8.213], [4.01, 2.596, 9.743], [7.544, 6.204, 6.936], [5.849, 6.545, 14.636], [8.376, 9.32, 8.176], [6.495, 1.2, 10.934], [2.215, 0.962, 15.038], [3.107, 3.1, 7.322], [0.102, 6.146, 7.157], [7.594, 2.522, 5.763], [7.888, 10.376, 5.896], [7.786, 1.239, 11.964], [9.104, 5.886, 6.629], [1.35, 9.315, 8.358], [0.893, 2.664, 12.677], [9.545, 0.06, 10.324], [3.358, 5.542, 10.94], [2.081, 4.222, 7.857], [1.308, 1.248, 7.633], [0.946, 4.78, 6.85], [2.177, 1.953, 5.249], [5.877, 3.171, 13.49], [8.712, 1.345, 7.956], [3.386, 8.739, 15.394], [7.343, 9.203, 6.896], [6.665, 4.953, 6.355], [1.668, 4.873, 14.968], [1.139, 9.95, 5.769], [3.03, 0.667, 18.56], [4.038, 5.898, 9.502], [8.544, 0.18, 9.08], [5.803, 9.532, 7.288], [6.145, 2.661, 7.826], [0.892, 7.412, 6.508], [7.179, 6.339, 8.514], [9.588, 10.181, 13.086], [1.557, 3.596, 9.297], [9.325, 0.624, 11.86], [2.012, 0.276, 8.744], [4.918, 3.121, 5.511], [8.349, 7.559, 10.635], [10.025, 1.533, 5.667], [1.886, 1.063, 10.137], [0.444, 5.35, 14.045], [2.192, 3.033, 11.756], [3.613, 2.255, 6.022], [4.508, 7.389, 9.397], [3.066, 7.268, 14.892], [1.689, 9.258, 23.792], [8.695, 7.586, 24.922], [-0.044, 5.15, 23.314], [-0.005, 8.58, 21.658], [8.696, 2.277, 22.732], [8.594, 4.507, 16.325], [8.705, 4.16, 23.819], [3.077, 4.616, 19.886], [5.141, 7.467, 21.061], [6.946, 6.342, 25.05], [8.83, 6.627, 19.532], [6.867, 0.68, 22.491], [5.193, 1.194, 24.496], [5.136, 1.272, 20.646], [6.859, 8.47, 21.575], [8.648, 9.333, 20.09], [-0.184, 5.068, 17.477], [3.448, 6.001, 21.386], [3.436, -0.141, 24.329], [6.937, -0.142, 24.341], [5.193, 7.595, 24.916], [3.369, 8.599, 21.407], [3.424, 3.39, 21.856], [6.714, 3.306, 18.87], [1.666, 1.074, 20.92], [3.448, 8.781, 25.632], [5.355, 6.221, 19.415], [8.696, 1.19, 24.512], [-0.125, -0.032, 20.651], [1.302, 10.065, 17.867], [3.449, 0.047, 20.43], [3.456, 5.153, 23.312], [3.672, 4.121, 18.098], [1.695, 1.194, 24.494], [7.031, 5.861, 21.379], [1.684, 6.688, 23.115], [-0.057, 5.168, 19.502], [3.506, 0.813, 22.541], [1.45, 9.212, 19.717], [5.198, 9.254, 19.873], [1.674, 2.194, 22.643], [5.206, 4.167, 23.809], [8.659, 1.354, 20.791], [-0.065, -0.144, 24.339], [5.186, 6.687, 23.11], [3.445, 6.34, 25.053], [1.082, 0.832, 16.182], [-0.059, 8.776, 25.641], [1.356, 1.702, 13.842], [6.806, -0.149, 20.524], [6.935, 8.779, 25.641], [8.934, 3.938, 19.803], [1.705, 4.164, 23.811], [-0.054, 6.336, 25.059], [6.938, 3.23, 22.249], [6.961, 5.151, 23.312], [-0.05, 3.246, 22.288], [1.813, 6.312, 19.393], [0.032, 5.96, 21.402], [5.194, 9.259, 23.78], [7.19, 5.136, 19.457], [-0.09, 8.867, 17.045], [8.457, 2.116, 18.884], [8.703, 7.605, 21.288], [5.209, 2.183, 22.622], [1.692, 7.59, 24.921], [7.191, 0.56, 18.587], [-0.183, 0.799, 18.733], [-0.143, 0.761, 22.568], [8.698, 6.683, 23.114], [8.689, 9.254, 23.795], [1.685, 7.522, 21.14], [5.982, 8.615, 10.632], [7.517, 5.779, 17.506], [6.448, 3.896, 16.077], [5.064, 0.582, 13.798], [8.217, 8.316, 17.764], [0.163, 4.075, 12.991], [5.129, 1.848, 17.624], [5.014, 9.008, 15.347], [9.129, 2.698, 17.054], [2.762, 10.006, 14.474], [8.034, 3.79, 12.175], [0.947, 5.686, 10.813], [1.529, 3.091, 17.211], [1.367, 3.731, 19.642], [0.614, 6.583, 13.027], [1.243, 6.866, 16.618], [8.335, 3.264, 14.543], [9.022, 0.55, 15.523], [3.904, 5.429, 13.451], [6.663, 1.365, 15.362], [8.945, 7.873, 13.184], [10.204, 1.991, 11.823], [5.135, 5.747, 16.887], [3.454, 1.841, 15.505]]}, "run_times": ["melt and quench of 2 cells with the learned potential PET-MAD, 64 runs (168 atoms): 3,206 to 5,577 s each on 4 vCPUs (AMD EPYC, Intel Xeon).", "r²SCAN relaxation, 128 runs (168 atoms): 98 to 1,326 s each on 16 vCPUs (AMD EPYC, Intel Xeon).", "HSE06 single point, 4 runs (168 atoms): 426 to 1,154 s each on 16 vCPUs (AMD EPYC, Intel Xeon)."]}